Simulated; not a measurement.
{"formula": "Ba4InO", "space_group": "Cmcm", "property": "surface energy and work function", "of": {"face": "(0 1 0)", "termination": "half a plane of Ba, with Ba at 1.69 Å beneath it as cut"}, "method": {"name": "r²SCAN+rVV10 on a slab", "program": "dft", "known_error": "In our r²SCAN tests on four faces of Fe and Ni, work functions were 0.25 to 1.0 eV too low, and Fe's mean surface energy matched measurement; other magnets' are untested."}, "notes": ["The slab was started in the crystal's magnetic order, and no other was tried at the face.", "The surface stress is rough: in our test on one face of a metal, it went from 0.8 to 1.9 N/m with the mesh and the thickness.", "Layers, chains or molecules can stay where the learned potential left them, with forces under the limit, so the outer atoms' moves are unsure.", "The cut leaves half of one plane on each side, and a face that ends in a whole plane can have very different values.", "The cut breaks 13.9 Ba–In (3.81 to 4.01 Å) and 4.6 Ba–O (2.71 Å) bonds per nm², for the two new faces together.", "The slab is bare and stoichiometric. A learned potential (PET-OMat) chose its cut and starting positions, from which r²SCAN+rVV10 relaxed it, with its middle held. A reconstruction may have been missed, and no other thickness was tried.", "The remaining notes are on the crystal's structure and ground state.", "r²SCAN+rVV10 can give a metal moments that are too large, or that the real one lacks, and can choose the wrong order."], "caution": "Some of these results are doubtful; see the notes after them.", "structure": {"cell": {"a": 5.581, "b": 20.223, "c": 7.759}, "sites": [["Ba", "4a", 0, 0, 0], ["Ba", "4c", 0, 0.4165, 0.25], ["Ba", "8f", 0, 0.1831, 0.0014], ["In", "4c", 0, 0.605, 0.25], ["O", "4c", 0, 0.9062, 0.25]], "relaxed_in": "r²SCAN+rVV10", "starting_structure": "a calculated one from the Alexandria database", "slab": {"atoms": 24, "thickness_A": 20.2, "surface_cell": {"a": 5.58, "b": 7.76, "gamma": 90.0}}}, "values": {"surface_energy_J_per_m2": 0.46, "work_function_eV": 2.25, "tensile_surface_stress_averaged_over_directions_N_per_m": 0.5, "outer_atoms_move_out_from_slab_middle_A": {"Ba": -0.43}}, "ground_state": {"method": "r²SCAN+rVV10", "program": "dft", "energy_above_hull_meV_per_atom": 27, "magnetic_order": "ferromagnetic", "kind_of_order_is_decided_in_this_method": false}, "notes_on_the_results": {"notes": ["Relaxing moves In atoms by up to 2.9 Å, so the values are of a face that has rearranged, and may no longer end as it was cut.", "Another cut of this face gives 0.4 J/m².", "The remaining notes are on the crystal's structure and ground state.", "The magnetic order is undecided, since a rougher run with opposed spins, which are slight within the atomic spheres, ended near or below parallel spins and wasn't followed up."]}, "run_times": {"this_property": ["The learned potential PET-OMat, first guess at the structure, which DFT may not use (12 atoms): 7 s on 4 vCPUs (Intel Xeon).", "The learned potential PET-OMat, screening and relaxations of candidate slabs, 3 runs (at most 96 atoms): from 77 s (1 face) to 11 min (15 faces) on 16 vCPUs, summing to 15 min.", "r²SCAN+rVV10 relaxation in a fixed cell, 4 runs (spin-polarised, cell with vacuum): from 85 s (24 atoms, 35 k-points, 5 steps) to 9.4 min (48 atoms, 16 k-points, 11 steps) on 16 vCPUs (AMD EPYC), summing to 16 min.", "r²SCAN+rVV10 single point, 7 runs (spin-polarised): from 78 s (12 atoms, 490 k-points) to 5.0 min (48 atoms, 30 k-points, cell with vacuum) on 16 vCPUs (AMD EPYC), summing to 19 min.", "Together these used 13 vCPU-hours.", "These runs were for 4 cuts of its faces together."]}}